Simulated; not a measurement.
{"formula": "PtRh2Te2", "space_group": "Ibam", "property": "orbital make-up of the electronic states", "method": {"name": "r²SCAN, with Löwdin's projections of the states", "program": "our DFT code", "known_error": "In our tests on 61 crystals, our DFT code and VASP agreed within 0.05 eV on a centre and 1 point on a share nine times in ten, but another choice of orbitals often changes a share by 10 to 60% of itself, and typically moves a centre by 0.1 eV, or by 0.3 for an early metal's d and 0.7 for a metal's p."}, "notes": ["Our DFT code projects the states on free atoms' orbitals, made orthogonal by Löwdin's method, and our own script averages over energy, so counts and shares are approximate.", "A shell's centre is the mean energy of the middle 80% of its filled states, over all its element's atoms, and its marks are the means around their 10% and 90% points. Its count includes its share of the bonds, so a formally empty shell has one too.", "Energies are from the Fermi level, and states are counted down to −12 eV, or −17 for Te 5s and Te 5p. A shell may have gaps between its marks, so its centre is a mean and needn't be a level. Weight in a distant band can pull a mark far out, and the centre too.", "Densities of states are of both spins, and are converged to about 5%, except beside narrow peaks and in dips. Those at the Fermi level are averaged over about 0.1 eV, so beside a steep edge they take in its tail.", "The rest of the states lies in shells that aren't named, such as most elements' outer s, or in no orbital, as between the atoms. Most metals' empty p shells aren't projected on, so their neighbours' counts and shares take in part of that weight.", "These states are calculated without spin–orbit coupling, which would split Pt 5d and Te 5p."], "structure": {"cell": {"a": 6.567, "b": 10.808, "c": 5.299}, "sites": [["Pt", "4a", 0, 0, 0.25], ["Rh", "8j", 0.1292, 0.3893, 0], ["Te", "8j", 0.249, 0.652, 0]], "relaxed_in": "r²SCAN", "starting_structure": "a calculated one from the Alexandria database"}, "values": {"filled_shells": {"Pt 5d": {"electrons_per_atom": 8.9, "centre_eV": -3.79, "lower_mark_eV": -6.2, "upper_mark_eV": -1.5}, "Rh 4d": {"electrons_per_atom": 8.4, "centre_eV": -2.33, "lower_mark_eV": -4.9, "upper_mark_eV": -0.8}, "Te 5s": {"electrons_per_atom": 1.7, "centre_eV": -12.7, "lower_mark_eV": -13.7, "upper_mark_eV": -6.4}, "Te 5p": {"electrons_per_atom": 3.9, "centre_eV": -5.03, "lower_mark_eV": -7.1, "upper_mark_eV": -1.5}}, "states_at_the_fermi_level_per_eV_per_atom": 0.3, "mean_states_per_eV_per_atom_in_ranges_from_the_fermi_level": {"−1.5 to 0 eV": 0.88, "−0.3 to 0 eV": 0.4, "0 to 0.3 eV": 0.37, "0 to 1.5 eV": 0.48}, "shares_at_the_fermi_level_percent": {"Rh 4d": 53, "Te 5p": 23, "Pt 5d": 14, "Te 5s": 4, "the rest": 6}, "states_at_the_fermi_level_per_eV_per_atom_of_its_element": {"Pt 5d": 0.21, "Rh 4d": 0.4, "Te 5s": 0.028, "Te 5p": 0.17}}, "ground_state": {"method": "r²SCAN", "program": "our DFT code", "energy_above_hull_meV_per_atom": 67, "magnetic_order": "none"}, "notes_on_the_results": {"notes": ["Within 1.5 eV of the Fermi level the density of states, per eV and atom and averaged over about 0.1 eV, is highest (1.65) at the lower end of that range. Within 1.5 eV of the Fermi level it is lowest (0.28) at −0.05 eV."]}, "run_times": {"this_property": ["Our DFT code, r²SCAN single point with density of states (10 atoms, 8×8×8 k-mesh, 14×14×14 k-mesh for the density of states): 37 s on 16 vCPUs (AMD EPYC)."]}}